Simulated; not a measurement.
{"formula": "Hf2N2S", "space_group": "Immm", "property": "point defect", "of": {"defect": "N on S's site"}, "method": {"name": "r²SCAN supercell at one k-point, searched from several starting structures in PBEsol, corrected for its size, and set against HSE06's band edges", "program": "VASP 6.6.1, with our DFT code for the band edges and the permittivity, and pydefect 0.10.1 for the correction", "known_error": "This sort of defect wasn't checked systematically, but donors' levels deeper than 0.1 eV were 0.4 eV from measured ones on average, and anion vacancies' 0.6 eV, and localised holes were up to 0.8 eV too deep; formation energies were 0.5 eV off for Schottky and Frenkel pairs, nearly all in halides, and a like calculation of neutral oxygen vacancies was 0.8 eV off."}, "notes": ["Charges from +1 to −1 were calculated, in a supercell of 60 atoms whose images lie 10.7 Å apart. There, at one mean-value k-point, away from Γ, VASP relaxed ten defect structures with PBEsol, and then, with r²SCAN, the best at each charge that the defect held. A relaxation stops, often at its first step in the second functional, once it is predicted to gain under 4 meV more in the first or 8 meV in the second, and that gain is counted. One that runs out of steps may have up to 50 meV left. The size correction (after Kumagai and Oba) uses a static permittivity of 11 to 45 by axis.", "N₂ is taken as no richer than at 1000 K and 1 bar, and all else is at 0 K.", "The remaining notes are on the crystal's structure and ground state.", "A real form can lie above another if it is made at high pressure or temperature. DFT can also misrank two forms, as r²SCAN puts rutile above anatase, and hcp Co above bcc.", "The gap in r²SCAN is typically 20 to 30% too narrow, by our tests."], "caution": "Some of these results are doubtful; see the notes after them.", "structure": {"cell": {"a": 3.504, "b": 4.13, "c": 11.454}, "sites": [["Hf", "4i", 0, 0, 0.174], ["N", "4j", 0.5, 0, 0.2786], ["S", "2b", 0, 0.5, 0.5]], "relaxed_in": "r²SCAN", "starting_structure": "a calculated one from the Materials Project"}, "values": {"host_band_gap_eV": 3.2, "stable_charges": null, "transition_levels": [{"charges": "0/-1", "above_valence_band_eV": 0.37, "below_conduction_band_eV": 2.84, "kind": "hole localised at the defect"}], "formation_energy_with_fermi_level_at_valence_band_top_eV": {"0": 3.19, "-1": 3.56}, "formation_energy_with_fermi_level_in_mid_gap_eV": 1.95, "growth_for_these_energies": {"favours_the_defect": "most", "chemical_potentials_from_elements_at_0_K_eV": {"N": -1.03, "S": -1.71}, "in_equilibrium_with": ["N₂ gas at 1000 K and 1 bar", "solid Hf₃N₄ from the Materials Project"]}, "opposite_growth": {"chemical_potentials_from_elements_at_0_K_eV": {"N": -2.54, "S": -2.07}, "in_equilibrium_with": ["solid Hf₅S₈ (structure by analogy)", "solid HfS from the Materials Project"], "adds_to_formation_energy_eV": 1.14}, "unpaired_electrons": {"0": 1, "-1": 0}, "capture_of_a_carrier": {"charge_before": 0, "captures": "electron", "zero_phonon_line_eV": 2.84, "relaxation_energy_eV": 0.71, "mean_phonon_energy_meV": 37, "huang_rhys_factor": 19.1, "classical_barrier_to_nonradiative_capture_eV": 1.6, "emission_peak_if_radiative_eV": 2.13, "emission_width_at_300_K_eV": 0.49}}, "ground_state": {"method": "r²SCAN", "program": "our DFT code", "energy_above_hull_meV_per_atom": 44, "magnetic_order": "none"}, "notes_on_the_results": {"notes": ["Aligned by the mean electrostatic potential, HSE06's valence-band top lies 0.43 eV below r²SCAN's, and its conduction-band bottom 0.27 eV above r²SCAN's, whose gap is 2.51 eV with the supercell's settings. These values leave out spin–orbit coupling, which hardly changes the ground state's gap. Unless it is said below, a deep level stays put while those edges move, so its depth changes by that edge's shift.", "At the level (0/−1) the hole is localised on a single N (one with 4 Hf neighbours). Its energy is taken from the orbital that it empties, in the distorted cell with that orbital filled, since r²SCAN would spread it out, and moves with the valence-band top from r²SCAN to HSE06. It isn't known whether the defect can turn positive, since no starting structure put a second hole into the first one's distortion.", "At a charge of −1, it has 4 Hf at 2.15 to 2.76 Å and 2 N at 3.12 Å, where S had 4 Hf at 2.65 Å and 2 N at 3.19 Å, and lies 0.3 Å off the site. At a charge of 0 the defect has the localised hole. 66% of its orbital is on one N. The N's 4 bonds to Hf, of 2.15 to 2.76 Å, lengthen by between 0.00 and 0.19 Å.", "At a charge of 0 the defect can capture an electron from the conduction-band bottom, which frees 2.84 eV. The atoms then move, by 3.2 amu^½ Å in mass-weighted distance, and give 0.71 eV to phonons, so the emission peaks at 2.13 eV. Of that relaxation, 0.21 eV is the correction for the cell's size, mostly for the ions' polarisation beyond it. The motion and its forces are only those within the cell. By the forces that set off that motion, the phonons' mean energy is 37 meV, and so the Huang–Rhys factor is 19. That makes the band 0.38 eV wide at half its height in the cold, and 0.49 eV at 300 K. The two states' parabolas cross 1.6 eV up, which is the classical barrier to capture without light. Any error in HSE06's gap passes into these energies. Stiff modes rule the phonons' mean energy, so the Huang–Rhys factor is a lower bound. In our tests in GaN, this method's emission peaks were 0.15 to 0.9 eV too low.", "A separate search, for the crystal's doping limits, found this defect lower, with a formation energy at the valence-band top of 6.57 eV at a charge of −2. So which charges are stable isn't settled, nor is any level or energy that this undercuts.", "These numbers aren't settled, and are only for information. The charges that came out stable are 0 and −1.", "With the Fermi level at the valence-band top, the formation energy is 4.63 eV at a charge of +1. By these runs that charge is never stable, and in a larger cell the defect may not keep it.", "Only the nearest neighbours are listed, so longer bonds may be left out. HSE06 often makes so wide a gap too narrow, by a few tenths of an eV or, in the widest, by over 2 eV, so levels may lie further from one edge or both than is given, and one just inside the true gap may be missed. The edges' error also passes into the formation energies of charged states, and of those with a shallow or localised carrier.", "The remaining notes are on the crystal's structure and ground state.", "The crystal lies 44 meV per atom above another structure of this formula, one built by analogy with a form of Zr₂N₂S, in space group P6_3/mmc."]}, "run_times": {"this_property": ["Our DFT code, r²SCAN single point (5 atoms, 144 k-points): 6 s on 4 vCPUs (AMD EPYC).", "Our DFT code, HSE06 single point with band energies (5 atoms, 144 k-points, bands at 3 k-points): 44 s on 16 vCPUs (AMD EPYC).", "Our DFT code, r²SCAN single point with band energies (5 atoms, 243 k-points, bands at 4 k-points): 6 s on 4 vCPUs (AMD EPYC).", "Our DFT code, r²SCAN DFPT Γ-point phonons, permittivity and Born charges with their ground state (5 atoms, 200 k-points, further k-points of its own for the field's response): 25 s on 16 vCPUs (AMD EPYC).", "pydefect, finite-size charge corrections, 18 runs: 2 to 3 s each on 4 vCPUs (AMD EPYC), summing to 39 s.", "Its runs, timed or not, include those on the perfect crystal, and any on an element, but not those behind its hull of competing phases."]}}